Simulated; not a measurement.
{"defect": "Si in place of Al", "place": "0.4 Å into the amorphous In₃GaZn₂O₈ from interface 1, amorphous In₃GaZn₂O₈ under amorphous Al₂O₃", "stack": "amorphous Al₂O₃ on amorphous In₃GaZn₂O₈", "series": ["an impurity on one Al site of amorphous Al₂O₃ (at atom Al179) in a stack of amorphous Al₂O₃ on amorphous In₃GaZn₂O₈, by its element"], "model": "The clean cell has 270 atoms and is 11.0 × 11.0 Å in the plane. It repeats 15 Å of amorphous In₃GaZn₂O₈ and 12 Å of amorphous Al₂O₃, with no vacuum. The periodic stack has 15 Å of amorphous In₃GaZn₂O₈ and 12 Å of amorphous Al₂O₃, with two abrupt interfaces and no hydrogen. Both glasses were melted and quenched together, with walls to keep their cations from mixing, on the learned potential NEP89, and then annealed on the learned potential PET-MAD, while a restraint kept the layers from polarising along the normal. This one was chosen from 8 that r²SCAN relaxed, by their energies, gaps, built-in fields and odd coordinations. It was quenched as InGaZnO₄, and In then replaced half of the Ga, evenly in depth and on the sites with more neighbours. r²SCAN aged it by keeping whichever of 882 local disturbances lowered it, and relaxed its atoms and its period at a fixed area. The glass rearranged on that replacement, with atoms moving by up to 2.1 Å, so a site may have other neighbours than in the InGaZnO₄ stack. It is one model of many possible local structures.", "method": "Plane-wave PAW DFT in our DFT code, with waves that fade out about a cutoff of 510 eV and end at 561, the one k-point (¼, ¼, ¼) and 0.01 eV of Gaussian smearing. The meta-GGA r²SCAN and the screened hybrid HSE06 each relaxed all the atoms, at a fixed lattice. The learned potential PET-MAD, which knows no charge, relaxed 86 starts near this site and proposed 19 forms. Rough neutral single points, and then the relaxed states' orbitals, suggested which charges could be stable with the Fermi level between about -0.1 and 3.9 eV on HSE06's scale below. No charge past ±4 was tried, nor past ±2 in a cell that differs from the clean one only by an O atom or an added H. r²SCAN relaxed the likeliest forms, and some that were built by rule, with the charge +1 or 0. In each charge that it held, it also relaxed any new form among the lowest two that another learned potential found from those forms and 32 or more distortions. That search had two rounds, whose starts and forms are counted together, repeats included. The second had more and other distortions, and handed up to twice as many forms to r²SCAN. HSE06 relaxed the lowest of them and further starts, with the charge +1 or 0. Each charge's lowest state was then solved again, in every functional, with a free spin and a search for lower electronic states. A charge counts only if it stays at the defect. Its periodic images are removed by this study's own solution of Komsa and Pasquarello's model, with a Gaussian charge and a fitted dipole between layers of calculated permittivity, lined up at the far atoms. As a check, HSE06 relaxed each state again in a cell of twice the area, without that search. A layer's band edges are calculated apart, in the same functional on a k-mesh, and lined up by the potential at its inner atoms. They are the bulk material's, and lack a thin layer's confinement, though a monolayer's are those of the lone sheet. A crystal's have r²SCAN's shift from spin–orbit coupling, which nothing else has, and a glass's lie in the tails of its bands. No energy has vibrations or temperature.", "known_errors": "Against 10 measured levels of dangling bonds at Si and SiC under SiO₂, HSE06 was 0.58 eV off on average (28% of the gap). That failed our check, as it did no better between like cases than predicting no change. On Si its +1/0 levels were on average 0.31 eV too low (28%), and its 0/−1 levels 0.13 eV too high (12%). On SiC those of a C adatom over a second-layer C, which may not be the measured centre, were 2.01 eV too high (62%). Against 46 measured levels of main-group defects in bulk crystals, placed in the middle of such stacks' channels, HSE06 gave a value for 43, and was 0.13 eV off on average (7% of the gap). That missed our marks, but beat predicting no change between like cases. Against 24 measured levels of transition metals placed likewise, HSE06 was 0.18 eV off on average (13% of the gap). That passed our check. Against 9 measured levels in insulators, which are less surely assigned, HSE06 gave a value for 7, and was 0.54 eV off on average (8% of the insulator's calculated gap), mostly too low. That missed our marks, but beat predicting no change between like cases. Against 36 measured valence offsets at insulators, HSE06 was 0.73 eV off on average (36% of their size), mostly too low. That missed our marks, but beat predicting no change between like cases. HSE06's isotropic hyperfine couplings were a median of 22% from 9 measured ones. That missed our marks, but beat predicting no change between like cases. A 4×4 k-mesh moved r²SCAN's formation energies of seven defects by up to 0.03 eV (about 1%) in a stack on Si that is 12 Å wide, and a Si vacancy's by 0.18 eV (about 5%) in one of 11 Å. The search for forms had one round unless the method says two, and it can miss a lower one, above all in a glass. After one round, a harder search put some charge over 0.1 eV lower in r²SCAN in 18 of 70 random defects, by 0.55 eV on average (19% of those formation energies) and up to 1.3. After two, a third round did so in 8 of 50 others, by 0.47 eV on average (23% of those formation energies) and up to 1.0. A state with fewer than two unpaired electrons had our DFT code's light search for lower electronic states, and its standard one lowered none of 180 such states. In 139 defects, VASP's r²SCAN levels on the same structures differed by 0.02 eV on average (0.8% of the first layer's HSE06 gap).", "notes": ["None of the other charges that were tried gave HSE06 a deep level in that range. This cell can't show a shallow level.", "In HSE06 the valence band of amorphous Al₂O₃ reaches into the gap of amorphous In₃GaZn₂O₈, to 0.17 eV, so a level or a Fermi level under that lies in that band."], "conventions": "Edges, levels and orbitals count from each functional's own valence edge of amorphous In₃GaZn₂O₈, where that layer comes nearest to the defect. A formation energy has the Fermi level there, and exchanges atoms with Si and fcc Al. A solid element has its r²SCAN structure, a dense k-mesh, and no spin unless it's Cr, Mn, Fe, Co or Ni. A hybrid's energy for a metal is a doubtful zero, as the program often warned there of an unstable state, and its search lowered Co and Ni by 0.1 to 0.3 eV an atom. Atoms keep their numbers in the clean stack. The near atoms' places count from the defect's centre, with z across the layers. Each is at its periodic image nearest that, so a bond may cross the cell's edge. An IAO charge is an atom's charge in our DFT code's intrinsic atomic orbitals.", "the_site_in_the_clean_stack_in_HSE06": {"atoms": [{"atom": "Al179", "bonds_angstrom": ["O 1.762", "O 1.816", "O 1.844", "O 1.869", "O 2.092"], "iao_charge": 1.27}]}, "band_edges_eV": {"HSE06": {"amorphous In₃GaZn₂O₈": {"valence": 0.0, "conduction": 2.26}, "amorphous Al₂O₃": {"valence": 0.17, "conduction": 5.61}}, "HISS": {"amorphous In₃GaZn₂O₈": {"valence": 0.0, "conduction": 3.19}, "amorphous Al₂O₃": {"valence": 0.08, "conduction": 6.59}}, "TASK": {"amorphous In₃GaZn₂O₈": {"valence": 0.0, "conduction": 2.07}, "amorphous Al₂O₃": {"valence": 0.05, "conduction": 6.17}}, "r²SCAN": {"amorphous In₃GaZn₂O₈": {"valence": 0.0, "conduction": 1.18}, "amorphous Al₂O₃": {"valence": 0.16, "conduction": 4.53}}}, "lowest held charges as the Fermi level rises through the gap of amorphous In₃GaZn₂O₈": {"HSE06": ["+1"], "HISS": ["+1"], "TASK": ["+1"], "r²SCAN": ["+1"]}, "charge_states": [{"charge": "+1", "formation_energy_eV": {"HSE06": -2.13, "HISS": -2.54, "r²SCAN": -1.1}, "in_HSE06": {"net_spin_moment_mu_B": 0, "atoms": [{"atom": "Si271", "bonds_angstrom": {"O112": 1.611, "O216": 1.641, "O106": 1.671, "O62": 1.708}, "bond_angles_degrees": [93.8, 104.4, 108.8, 109.0, 115.8, 124.5], "iao_charge": 1.72}, {"atom": "In31", "bonds_angstrom": {"O130": 1.979, "O70": 2.037, "O117": 2.207, "O206": 2.354, "O218": 2.388}, "iao_charge": 1.26, "iao_charge_in_the_clean_stack": 1.25}, {"atom": "O112", "bonds_angstrom": {"Si271": 1.611, "Zn59": 1.974}, "bond_angles_degrees": [122.1], "iao_charge": -1.02, "iao_charge_in_the_clean_stack": -1.02}, {"atom": "Zn44", "bonds_angstrom": {"O193": 1.887, "O138": 1.891, "O74": 2.093, "O104": 2.137}, "bond_angles_degrees": [88.4, 88.9, 95.4, 106.5, 110.6, 150.6], "iao_charge": 1.51, "iao_charge_in_the_clean_stack": 1.52}, {"atom": "O264", "bonds_angstrom": {"Al178": 1.779, "Ga11": 2.036, "In14": 2.121}, "bond_angles_degrees": [89.8, 108.1, 162.1], "iao_charge": -0.9, "iao_charge_in_the_clean_stack": -1.0}], "new_bonds_angstrom": {"Ga11–O264": 2.04, "In31–O218": 2.39, "Zn44–O104": 2.14, "O62–Si271": 1.71, "O106–Si271": 1.67, "O112–Si271": 1.61, "O134–Al171": 2.05, "O216–Si271": 1.64}, "broken_bonds_angstrom": {"In31–O112": 2.58, "Zn44–O264": 2.67}, "largest_move_of_a_host_atom_angstrom": {"within 5 Å": 0.39, "beyond": 0.47}, "included_correction_for_periodic_images_eV": 0.02, "near_atoms_angstrom": {"Si271": [0.0, 0.0, 0.0], "O112": [0.64, 0.47, -1.4], "O216": [-1.59, -0.41, -0.04], "O106": [0.5, -1.56, 0.33], "O62": [0.08, 1.3, 1.11], "Ga11": [-1.21, -2.43, 0.07], "O134": [2.5, 0.31, 1.14], "Al182": [1.8, 1.82, 1.74], "Zn59": [0.6, 2.36, -1.99], "Al192": [-1.43, 1.74, 2.21], "O215": [-1.45, 0.1, 3.05], "Zn47": [-3.43, 0.24, 0.22], "In31": [2.23, -1.29, -2.41], "O101": [-1.88, -2.51, 1.84], "In25": [2.02, -2.98, 1.09], "O193": [-1.8, -2.93, -1.56], "Al149": [3.84, 0.11, 0.03], "O130": [3.54, 0.01, -1.69], "O117": [2.88, -2.66, -0.81], "O70": [0.78, -2.4, -3.31], "O264": [-0.68, -4.34, 0.55], "In14": [-0.06, 4.64, 0.4], "Al178": [-0.94, -3.97, 2.27], "O138": [-1.03, 4.5, -1.4], "O206": [2.26, -0.25, -4.52], "Zn44": [-1.65, -4.78, -1.89], "O218": [3.6, -2.71, -3.75], "O104": [-1.19, -4.99, -3.97], "O74": [-3.53, 5.38, -2.28]}}, "change of HSE06's formation energy in a cell of twice the area, eV": 0.04, "higher_forms_without_the_electronic_search": {"HSE06": [{"eV_higher": 0.1, "net_spin_moment_mu_B": 0, "new_bonds_angstrom": {"Ga11–O112": 1.85, "In25–O216": 2.25, "In31–O106": 2.41, "In31–O218": 2.36, "In38–O138": 2.48, "Zn47–O112": 1.98, "Zn59–O106": 1.96, "O62–Si271": 1.68, "O98–Al182": 1.98, "O105–Al153": 2.06, "O106–Si271": 1.62, "O112–Al192": 1.86, "O115–Al182": 1.9, "O134–Si271": 1.62, "O216–Si271": 1.65}, "broken_bonds_angstrom": {"Ga11–O106": 3.45, "In25–O106": 4.3, "In31–O112": 5.13, "In40–O105": 3.22, "Zn47–O216": 4.6, "Zn59–O112": 4.05, "O98–Al192": 2.63, "O134–Al182": 3.0}}], "r²SCAN": [{"eV_higher": 0.04, "net_spin_moment_mu_B": 0, "new_bonds_angstrom": {"Ga11–O112": 1.85, "In25–O216": 2.26, "In31–O106": 2.39, "In31–O218": 2.34, "In38–O138": 2.4, "Zn47–O112": 1.98, "Zn59–O106": 1.95, "O62–Si271": 1.68, "O98–Al182": 1.99, "O105–Al153": 2.05, "O106–Si271": 1.62, "O112–Al192": 1.86, "O115–Al182": 1.9, "O134–Si271": 1.63, "O216–Si271": 1.66}, "broken_bonds_angstrom": {"Ga11–O106": 3.44, "In25–O106": 4.29, "In31–O112": 5.11, "In40–O105": 3.22, "Zn47–O216": 4.58, "Zn59–O112": 4.03, "O98–Al192": 2.63, "O134–Al182": 3.0}}]}}], "to_add_to_HSE06's_formation_energies_eV": {"with Al from amorphous Al₂O₃ that is in equilibrium with the element O": -7.49}, "charges_tried_and_not_held": {"HSE06": {"0": "an electron lay in the stack's own empty states, wholly or in part"}, "r²SCAN": {"0": "an electron lay in the stack's own empty states, wholly or in part"}}, "agreement_of_the_functionals": {"formation_energies_of_one_sign": "1 of 1"}, "run_times": ["r²SCAN relaxation in our DFT code (270 atoms): 64 s on 16 vCPUs (AMD EPYC).", "search of the defect's forms with the learned potential PET-MAD, 2 runs (270 atoms): 393 to 636 s each on 16 vCPUs (AMD EPYC).", "r²SCAN single point with a search for lower states in our DFT code (270 atoms): 129 s on 16 vCPUs (AMD EPYC).", "r²SCAN rough single points on the proposed forms in our DFT code, 6 runs (270 atoms): 42 to 164 s each on 16 vCPUs (AMD EPYC 9755, Intel Xeon 6975P-C).", "r²SCAN relaxation in our DFT code, 9 runs (270 atoms): 12 to 24 s each on one H100.", "relaxations with a learned potential, and not DFT, 2 runs (270 atoms): 10 to 19 s each on one shared H100.", "r²SCAN single point with a search for lower states in our DFT code (270 atoms): 13 s on one H100.", "HSE06 relaxation in our DFT code, 2 runs (270 to 540 atoms): 25 to 32 s each on one H200.", "HSE06 single point with a search for lower states in our DFT code (270 atoms): 598 s on 32 vCPUs (AMD EPYC).", "HSE06 relaxation in our DFT code, 4 runs (270 to 540 atoms): 18 to 42 s each on one H100.", "HSE06 single point with a search for lower states in our DFT code (270 atoms): 39 s on one H100.", "HISS single point with a search for lower states in our DFT code (270 atoms): 52 s on one H100.", "HISS single point with a search for lower states in our DFT code (270 atoms): 909 s on 32 vCPUs (Intel Xeon).", "TASK single point with a search for lower states in our DFT code (270 atoms): 13 s on one H100.", "TASK single point with a search for lower states in our DFT code (270 atoms): 136 s on 16 vCPUs (AMD EPYC)."]}